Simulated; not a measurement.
{"formula": "Cu2ZnSiTe2S2", "space_group": "C2", "property": "Seebeck coefficient against doping and temperature", "of": {"carriers": "holes"}, "method": {"name": "Boltzmann equation at a constant relaxation time, on r²SCAN's bands with spin–orbit coupling", "program": "The DFT code and BoltzTraP2 26.3.1", "known_error": "In our only tests with gaps over 1 eV in r²SCAN, on three oxides and TiCoSb, whose gaps reach 2.2 eV, it fell short of all 14 measured coefficients, typically by a third."}, "notes": ["BoltzTraP2 interpolated the bands from 494 k-points that symmetry leaves distinct, and misses further points near the edges by about 2 meV.", "Each mass is that of one parabolic band with as many holes and the same conductivity or Seebeck coefficient. Those are of the holes alone, and count the undoped crystal's own among them.", "The values without an axis are for grains of all orientations side by side. In so low a symmetry the axes are the conductivity's principal ones, which are found anew at each doping and temperature.", "While one sign of carrier conducts, the coefficient depends on how the relaxation time changes with energy, and not on its length. The second set of values has scattering in proportion to the density of states, which in doped crystals missed measurements by more, nearly always falling short, and sometimes had the wrong sign.", "Doping only moves the Fermi level in the static crystal's bands, which is crude at 10²¹ per cm³. Phonon drag and polarons are left out, and whether the crystal can be so doped or so heated isn't calculated.", "The remaining notes are on the crystal's structure and ground state.", "r²SCAN puts Cu's and Ag's filled d levels too high, so such a compound's gap is typically 0.6 to 1.1 eV too narrow, and can close."], "caution": "Some of these results are doubtful; see the notes after them.", "structure": {"cell": {"a": 12.405, "b": 5.602, "c": 5.575, "beta": 115.35}, "sites": [["Cu", "4c", 0.2496, 0, 0.3062], ["Zn", "2a", 0, 0.4745, 0], ["Si", "2b", 0, 0.0402, 0.5], ["Te", "4c", 0.1335, 0.7689, 0.871], ["S", "4c", 0.1192, 0.245, 0.383]], "relaxed_in": "r²SCAN", "starting_structure": "a calculated one from the Open Quantum Materials Database"}, "values": {"net_doping_per_cm3": [1e+18, 1e+19, 1e+20, 1e+21], "seebeck_coefficient_microvolt_per_K": {"300 K": [490, 303, 167, 86], "600 K": [668, 471, 288, 139], "900 K": [663, 547, 353, 176]}, "seebeck_coefficient_with_scattering_by_density_of_states_microvolt_per_K": {"300 K": [368, 181, 61, 21], "600 K": [516, 321, 149, 54], "900 K": [158, 406, 225, 88]}, "seebeck_coefficient_by_axis_microvolt_per_K": {"best conducting": {"300 K": [473, 288, 158, 92], "600 K": [669, 473, 293, 143], "900 K": [668, 549, 356, 176]}, "second": {"300 K": [484, 297, 167, 83], "600 K": [654, 457, 276, 141], "900 K": [664, 544, 353, 183]}, "third": {"300 K": [528, 337, 178, 83], "600 K": [684, 487, 298, 132], "900 K": [657, 546, 350, 165]}}, "conductivity_over_relaxation_time_1e18_per_ohm_m_s": {"300 K": [0.034, 0.33, 2.9, 26], "600 K": [0.027, 0.27, 2.6, 23], "900 K": [0.025, 0.23, 2.3, 21]}, "conductivity_over_relaxation_time_by_axis_1e18_per_ohm_m_s": {"best conducting": {"300 K": [0.041, 0.38, 3.2, 29], "600 K": [0.031, 0.31, 2.9, 27], "900 K": [0.028, 0.26, 2.6, 24]}, "second": {"300 K": [0.04, 0.38, 3.1, 26], "600 K": [0.029, 0.29, 2.7, 23], "900 K": [0.025, 0.24, 2.3, 21]}, "third": {"300 K": [0.022, 0.22, 2.3, 21], "600 K": [0.022, 0.22, 2.2, 19], "900 K": [0.021, 0.2, 1.9, 17]}}, "undoped_seebeck_coefficient_microvolt_per_K": {"600 K": -568, "900 K": -387}, "undoped_seebeck_coefficient_with_scattering_by_density_of_states_microvolt_per_K": {"600 K": -838, "900 K": -564}, "undoped_seebeck_coefficient_by_axis_microvolt_per_K": {"best conducting": {"600 K": -558, "900 K": -381}, "second": {"600 K": -582, "900 K": -405}, "third": {"600 K": -566, "900 K": -374}}, "undoped_conductivity_over_relaxation_time_1e18_per_ohm_m_s": {"600 K": 0.0002, "900 K": 0.013}, "undoped_conductivity_over_relaxation_time_by_axis_1e18_per_ohm_m_s": {"best conducting": {"600 K": 0.00022, "900 K": 0.014}, "second": {"600 K": 0.0002, "900 K": 0.013}, "third": {"600 K": 0.00018, "900 K": 0.011}}, "undoped_carriers_of_each_sign_per_cm3": {"600 K": 1500000000000000.0, "900 K": 1.2e+17}, "fermi_level_below_the_valence_band_top_eV": {"300 K": [-0.07, -0.01, 0.07, 0.21], "600 K": [-0.23, -0.11, 0.01, 0.18], "900 K": [-0.43, -0.25, -0.07, 0.14]}, "conductivity_mass_in_electron_masses": {"300 K": [0.82, 0.85, 0.98, 1.1], "600 K": [1.0, 1.0, 1.1, 1.2], "900 K": [1.2, 1.2, 1.2, 1.4]}, "seebeck_mass_in_electron_masses": {"300 K": [0.97, 1.0, 1.5, 3.0], "600 K": [1.9, 2.0, 2.2, 2.7], "900 K": [2.3, 2.4, 2.4, 2.6]}, "highest_power_factor_over_relaxation_time_1e10_W_per_m_K2_s": {"300 K": 19, "600 K": 45, "900 K": 63}, "doping_at_that_power_factor_per_cm3": {"300 K": 1e+21, "600 K": 1e+21, "900 K": 1e+21}, "seebeck_coefficient_at_that_power_factor_microvolt_per_K": {"300 K": 86, "600 K": 139, "900 K": 176}, "with_a_coefficient_of_at_least_100_microvolt_per_K": {"highest_power_factor_over_relaxation_time_1e10_W_per_m_K2_s": {"300 K": 17}, "doping_at_that_power_factor_per_cm3": {"300 K": 7e+20}, "seebeck_coefficient_at_that_power_factor_microvolt_per_K": {"300 K": 100}}, "gap_of_these_bands_eV": 1.03}, "ground_state": {"method": "r²SCAN", "program": "dft", "energy_above_hull_meV_per_atom": 54, "magnetic_order": "none"}, "notes_on_the_results": {"notes": ["The undoped crystal's own electrons and holes change the coefficient by 10 μV/K or more up to 10¹⁸ per cm³ at 900 K, and the second set's often at heavier doping and lower temperature too. Those values hang on the gap, and on giving electrons and holes the same relaxation time. r²SCAN usually makes a gap too narrow. HSE06 gives these bands a gap of 1.66 eV.", "The bands have a gap of 1.03 eV, against a gap of 1.11 eV without spin–orbit coupling.", "Within 0.3 eV of their top, the valence bands have maxima at Γ (one valley), at Γ (one valley, 0.11 eV lower) and at the zone-boundary point k = (0.5, 0.5, −0.5) (2 valleys, in one spin–orbit branch, 0.20 eV lower). Here k is in the reciprocal axes of the conventional cell. Valleys with a barrier of under 15 meV between them count as one. Where the coupling parts the spins, a valley that is named for a point may lie beside it.", "The undoped values hang on the gap, and the coefficient above all on the assumption that electrons and holes have the same relaxation time. At 600 K they hold only for a perfect crystal, since a real one's defects can outnumber so few carriers. At 600 K the coefficient can be tens of μV/K off, since the sums count no state over 18 kT from the Fermi level. At 300 K the gap is too wide for the sums to give them.", "The highest power factor is sought among the dopings of 10¹⁷ to 10²¹ per cm³ that give the coefficient the carriers' own sign, and leave the Fermi level within 0.5 eV of the gap. At 300, 600 and 900 K it is still rising at one of those limits. At 300 K its coefficient is under 100 μV/K in size, so the carriers' own conduction of heat would leave a poor thermoelectric."]}, "run_times": {"this_property": ["r²SCAN+SOC single point with band energies, 3 runs (8 atoms, 48 k-points): from 23 s (bands at 65 k-points) to 59 s (bands at 230 k-points) on 16 vCPUs (AMD EPYC), summing to 2.2 min.", "r²SCAN+SOC single point with band energies (8 atoms, 48 k-points, bands at 5 k-points): 25 s on 4 vCPUs (AMD EPYC).", "BoltzTraP2, band interpolation and Boltzmann transport (8 atoms, 12 bands, 494 irreducible k-points): 34 s on 4 vCPUs (AMD EPYC).", "BoltzTraP2, band interpolation and search for valleys (8 atoms, 12 bands, 494 irreducible k-points): 29 s on 4 vCPUs (AMD EPYC).", "Together these used 42 vCPU-minutes."]}}